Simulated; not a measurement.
{"formula": "MgIn2S4", "space_group": "Fd-3m", "property": "point defect", "of": {"defect": "Li on Mg's site"}, "method": {"name": "HSE06 supercell at one k-point, with the atoms held where r²SCAN left them after a search in PBEsol, and corrected for its size", "program": "VASP 6.6.1, with our DFT code for the band gap and the permittivities, and pydefect 0.10.1 for the correction"}, "notes": ["This Li has no valence electron left to give once the defect's charge is −1, so at +3 the further holes are on the host's atoms. Only the nearest neighbours are listed, so longer bonds may be left out.", "The remaining notes are on the crystal's structure and ground state.", "The gap in r²SCAN is typically 20 to 30% too narrow, by our tests."], "caution": "Some of these results are doubtful; see the notes after them.", "values": {"host_band_gap_eV": 2.75, "stable_charges": null, "transition_levels": [{"charges": "+3/-1", "above_valence_band_eV": null, "below_conduction_band_eV": null}]}, "structure": {"origin_choice": 2, "cell": {"a": 10.8}, "sites": [["Mg", "8a", 0.125, 0.125, 0.125], ["In", "16d", 0.5, 0.5, 0.5], ["S", "32e", 0.257, 0.257, 0.257]], "relaxed_in": "r²SCAN", "starting_structure": "a calculated one from the Materials Project"}, "ground_state": {"method": "r²SCAN", "program": "our DFT code", "energy_above_hull_meV_per_atom": 0, "magnetic_order": "none"}, "notes_on_the_results": {"notes": ["Charges from +3 to −1 were calculated, in a supercell of 56 atoms whose images lie 10.8 Å apart. There, at one mean-value k-point, away from Γ, VASP relaxed 23 defect structures with PBEsol, and then, with r²SCAN, the best at each charge that the defect held. A relaxation stops, often at its first step in the second functional, once it is predicted to gain under 4 meV more in the first or 8 meV in the second, and that gain is counted. One that runs out of steps may have up to 50 meV left. The size correction (after Kumagai and Oba) uses a static permittivity of 11.4.", "VASP then ran HSE06 on five of the defect's structures and on the perfect cell, with the atoms held. Those are the states that were stable in r²SCAN or might become so, and the hybrid hasn't tested any other charge. The valence-band top is the perfect cell's highest level, moved by r²SCAN's step from its k-point to the true top, and the gap of 2.7 eV is HSE06's by our DFT code.", "As the Fermi level rises through the gap, the defect's charge seems to go from +3 to −1. (+3/−1) isn't settled: at a charge of +2, no state was found that holds its electron, but with a calculated band mass of 0.44 free-electron masses that would be bound too tightly for a hydrogen-like model. Whatever that state's energy, the charges +3 and +1 cross 1.06 eV above the valence-band top and 1.69 eV below the conduction-band bottom. The charge of −1 may not be stable at all, since the state at a charge of +2 may lie lower.", "Counting from the valence-band top, the study from r²SCAN's energies, in the same gap, has (+3/−1) unsettled at 0.68 eV.", "At a charge of −1, it has 4 S at 2.45 to 2.50 Å, where Mg had 4 S at 2.47 Å. At a charge of +3, it has 5 S at 2.35 to 2.86 Å, where Mg had 4 S at 2.47 Å, and lies 1.8 Å off the site, and one S atom has moved 2.4 Å off its site, and two S have formed a bond of 2.08 Å.", "These further numbers aren't settled. By HSE06's own states, at +3, +1, 0 and −1, (+3/−1) lies 0.77 eV above the valence-band top.", "HSE06 often makes so wide a gap too narrow, by a few tenths of an eV or, in the widest, by over 2 eV, so levels may lie further from one edge or both than is given, and one just inside the true gap may be missed.", "The remaining notes are on the crystal's structure and ground state.", "Only estimates put some other structures of this formula higher, so one may still be lower. They rest partly on a stored DFT result in our DFT code's r²SCAN+rVV10, shifted by a fit to the scale of our DFT code's r²SCAN, and partly on a structure that a learned potential relaxed, and DFT didn't."], "on_the_method": {"known_error": "Only two deep acceptors' levels were checked, which were 0.06 and 0.13 eV deeper than measured."}}, "run_times": {"this_property": ["Our DFT code, r²SCAN single point (14 atoms, 3×3×3 k-mesh): 3 s on 4 vCPUs (Intel Xeon 6975P-C).", "Our DFT code, HSE06 single point with band energies (14 atoms, 3×3×3 k-mesh, bands at 1 k-point): 76 s on 16 vCPUs (AMD EPYC).", "Our DFT code, r²SCAN single point with band energies (14 atoms, 4×4×4 k-mesh, bands at 4 k-points): 6 s on 4 vCPUs (AMD EPYC).", "Our DFT code, r²SCAN DFPT Γ-point phonons, permittivity and Born charges with their ground state (14 atoms, 4×4×4 k-mesh, further k-points of its own for the field's response): 32 s on 16 vCPUs (AMD EPYC).", "pydefect, finite-size charge corrections, 31 runs: 2 to 4 s each on 4 vCPUs, summing to 81 s.", "Its runs, timed or not, include those on the perfect crystal, and the semilocal search for the defect's structures."]}}